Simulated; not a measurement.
{"formula": "Sr2Zn2Al", "space_group": "Immm", "property": "optical response and colour of a metal", "method": {"name": "r²SCAN", "program": "dft", "known_error": "In our tests on 21 metals, its reflectance near 633 nm missed the measured one by 4 percentage points in the median, but by 19 to 28 in copper, TiN and AuAl₂, and in an earlier test by 38 in VN."}, "notes": ["The spectrum is that of independent particles, without local fields or spin–orbit coupling. The free electrons' damping isn't calculated, but taken as 0.1 eV. The transitions between bands are smeared by 0.1 eV, and their lifetimes, which would smooth peaks and dips, are left out.", "A reflectance is a flat surface's at normal incidence, and the colour is that of its mirror reflection in daylight. They and ε are means over polarisations. The film is free-standing and has that mean ε, and the sunlight is AM1.5G. The sphere is far smaller than the wavelength, and a value for a range is a mean over photon energy.", "The lowest plasmon is taken as the first energy at which ε₁ rises through zero with an ε₂ under 2, or under 5 if that zero is sharp. The strongest peak of energy loss can lie far higher. Over 8 eV ε₁ often grazes zero, so the plasmon can be many eV wide, and another zero could have counted. Its energy hasn't been tested against measurement."], "structure": {"cell": {"a": 4.511, "b": 5.839, "c": 10.051}, "sites": [["Sr", "4i", 0, 0, 0.3109], ["Zn", "4g", 0, 0.2374, 0], ["Al", "2b", 0, 0.5, 0.5]], "relaxed_in": "r²SCAN", "starting_structure": "a calculated one from the Alexandria database"}, "values": {"unscreened_plasma_energy_of_free_electrons_eV": 4.3, "least_unscreened_plasma_energy_over_polarisations_eV": 2.67, "polarisation_of_plasmon_and_onset": "along a", "lowest_plasmon_eV": 10.4, "interband_onset_eV": null, "reflectance_percent": {"450 nm": 53, "550 nm": 64, "633 nm": 63, "650 nm": 62}, "permittivity_at_633_nm": {"ε1": -9.4, "ε2": 16}, "interband_ε2": {"0.5 eV": 19, "0.75 eV": 28, "1 eV": 38, "1.25 eV": 25, "1.5 eV": 24, "2 eV": 15, "3 eV": 6.5, "5 eV": 4.1}, "plasmonic_quality_−ε1/ε2_at_633_nm": 0.58, "colour_CIELAB": {"L*": 84, "a*": -3, "b*": 8, "C*": 9}, "sunlight_absorbed_by_an_opaque_piece_percent": 39, "daylight_through_a_10_nm_film_percent": 32, "width_of_hyperbolic_range_eV": 0.0, "absorption_of_a_small_sphere_in_water_um2_per_um3": {"400 to 700 nm": 22, "700 to 1350 nm": 5.2}, "mean_interband_ε2_from_800_to_2500_nm": 28}, "ground_state": {"method": "r²SCAN", "program": "dft", "energy_above_hull_meV_per_atom": 0, "magnetic_order": "none"}, "notes_on_the_results": {"notes": ["The free electrons' plasma energy is 4.30 eV (5.3 along a, 4.5 along b and 2.7 along c). The plasmon is given for light polarised along a, where the crystal conducts best. With the transitions between bands, the lowest plasmon lies at 10.40 eV, where that polarisation's ε₁ rises through zero and ε₂, with the free electrons' part, is 0.37.", "Up to 8 eV, the mean ε₂ of the transitions between bands has a local peak of 40 at 1.0 eV. For light polarised along a, the ε₂ of the transitions between bands is already over 1 at 0.3 eV, the lowest energy that is looked at, so no onset is given. A clear window, in which it stays under 1 just above the plasmon, is looked for only where the plasmon lies under 5 eV.", "At 633 nm, by axis, ε is −14 + 16i along a, −16 + 19i along b and 2.7 + 14i along c. Depending on the polarisation, it reflects 71% along a, 73% along b and 45% along c, a contrast of 28 points.", "The absorption of a small sphere of it in water has no strong, clear peak between 0.5 and 5 eV, but rises to 133 μm² per μm³ by 5 eV. The sphere's plasmon needs ε₁ near −3.5 and a small ε₂.", "From 0.56 eV to 2.14 eV, ε₁ is negative for one polarisation and positive for another, and that is the widest of several such stretches. But to count as hyperbolic it has to be larger in size than ε₂ in both, and no such range is 0.05 eV wide. Within that stretch it comes nearest at 1.28 eV, where ε is −17 + 25i along a, −11 + 38i along b and 8.9 + 13i along c."]}, "run_times": {"this_property": ["r²SCAN single point with independent-particle optics (5 atoms, 576 k-points, 47 empty bands, k·p interpolation between the k-points): 14 min on 4 vCPUs (AMD EPYC)."]}}